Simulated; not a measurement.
{"formula": "Ca2Si", "space_group": "Pnma", "property": "refractive index and optical absorption", "method": {"name": "r²SCAN by independent particles, moved to HSE06's gap, without excitons, local fields, phonons or spin–orbit coupling", "program": "dft", "known_error": "In our tests on 54 crystals with direct gaps over 1.2 eV, it missed the refractive index measured below the gap by 3% on average, while Abbe numbers were about a quarter too high, and absorption near the edge was often only half the measured."}, "values": {"refractive_index_at_long_wavelengths": 3.56, "electronic_permittivity": 12.7, "refractive_index_at_589_nm": 4.56, "refractive_index_at_589_nm_by_polarisation": {"along a": 4.1, "along b": 4.38, "along c": 5.18}, "birefringence_at_long_wavelengths": 0.101, "birefringence_at_589_nm": 1.086, "abbe_number": null, "onset_of_direct_absorption_at_1_per_μm_eV": 1.11, "onset_above_band_gap_eV": 0.41, "onset_of_direct_absorption_at_10_per_μm_eV": 1.73, "direct_absorption_at_589_nm_per_μm": 49, "efficiency_of_an_ideal_solar_cell_0.5_μm_thick_by_direct_absorption_percent": 16.9}, "measured": ["The measured optical gap is 0.88 eV, for direct transitions, at an unstated temperature, by optical absorption, on a nanocrystalline film, taken here to be of the form with space group Pnma (Galkin et al., Semiconductors, 2022).", "A measured optical gap includes the effect of vibrations, which usually narrow it, by as much as 1 eV in the widest gaps. The exciton's binding lowers it too, and only some calculations include that. It can lie above a calculated one where the gap is indirect or forbidden, or where it is read from a Tauc plot, which depends on the kind of transition that is assumed.", "Measured on Ca2Si (Pnma): refractive index 3.53 (film, transmission and reflection spectra)."], "structure": {"cell": {"a": 7.617, "b": 4.815, "c": 9.011}, "sites": [["Ca", "4c", 0.0192, 0.25, 0.1776], ["Ca", "4c", 0.1538, 0.25, 0.575], ["Si", "4c", 0.2533, 0.25, 0.8957]], "relaxed_in": "r²SCAN", "starting_structure": "a calculated one from the Materials Project"}, "ground_state": {"method": "r²SCAN", "program": "dft", "energy_above_hull_meV_per_atom": 0, "magnetic_order": "none"}, "notes_on_the_results": {"notes": ["Every transition is moved up by 0.17 eV, which makes the least direct gap 0.71 eV, as in HSE06. That is also its band gap.", "The transition across r²SCAN's least direct gap, at Γ, is forbidden or nearly so: its Kane energy 2|p|²/m is under 0.01 eV. The first transition at that point whose mean Kane energy is 1 eV or more lies 0.39 eV higher.", "Direct absorption that is under 1 per μm, but can still matter in a thick piece, begins at the least direct gap of 0.71 eV.", "Some polarisation reaches 1 per μm at 1.09 eV, and at 1.59 eV all of them do, a spread of 0.50 eV. By axis, it is first reached at 1.47 eV along a, 1.09 eV along b and 1.59 eV along c.", "Up to 8 eV, the mean ε₂, smoothed, has a peak of 23 at 2.4 eV.", "Light of 589 nm lies above the direct gap, so the index there is the real part of a complex one, which we haven't tested and which can change fast with the wavelength. The mean index doesn't rise from 656 nm to 486, where it is 5.55 and 3.62, so it has no Abbe number.", "Sunlight (AM1.5G) offers 60.4 mA/cm² above the band gap of 0.71 eV, of which a film 500 nm thick on a mirror, with no reflection at its front, absorbs 43.6. With only the radiative loss of a perfect absorber with that gap, a film's efficiency would be 16.9%.", "The onsets share the error of HSE06's gap. In our tests on 27 semiconductors to which it gave under 1 eV, HSE06 missed the measured gap by 0.2 eV on average.", "The remaining notes are on the crystal's structure and ground state.", "At its size, the gap in r²SCAN is typically 20 to 40% too narrow, by our tests, and can be under half the real one."]}, "run_times": {"this_property": ["HSE06 single point with band energies (12 atoms, 54 k-points, bands at 2 k-points): 96 s on 16 vCPUs (Intel Xeon).", "r²SCAN single point with independent-particle optics, 2 runs (12 atoms, 108 k-points): 33 s (1 k-point for the optics, 59 empty bands) and 14 min (100 empty bands) on 4 vCPUs (Intel Xeon).", "Together these used 84 vCPU-minutes."]}}